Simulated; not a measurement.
{"formula": "Mg2MnVO6", "space_group": "P1", "property": "magnetic ground state among collinear orders", "method": {"name": "r²SCAN+U (U = 1.7 eV on Mn and 1 eV on V)", "program": "dft", "known_error": "On oxides and halides with a U in our tests, it told rightly whether a magnet has a net moment or is an antiferromagnet in 158 of 184, missed measured ordered moments by 0.3 μB on average, and gave an order to 10 of 11 that really have none. Its competing phases and elements may have used any of our builds. Put on one zero, their energies agreed within 0.13 meV per atom in nine of ten, but about one magnetic run in fifty ended in another state."}, "notes": ["The moments are spins alone, and a site's is that within a sphere whose radius is about 0.4 of its atom's shortest bond.", "In our tests on oxides, the gap in r²SCAN with a U missed measured ones by 0.5 eV on average, and was about as often too wide as too narrow."], "caution": "Some of these results are doubtful; see the notes after them.", "structure": {"cell": {"a": 4.976, "b": 5.048, "c": 5.34, "alpha": 61.93, "beta": 89.47, "gamma": 61.19}, "sites": [["Mg", "1a", 0, 0, 0], ["Mg", "1a", 0.4945, 0.0168, 0.481], ["Mn", "1a", 0.7825, 0.4374, 0.3543], ["V", "1a", 0.2833, 0.4253, 0.8536], ["O", "1a", 0.0752, 0.5157, 0.1649], ["O", "1a", 0.2091, 0.8578, 0.6983], ["O", "1a", 0.3985, 0.9539, 0.1469], ["O", "1a", 0.5623, 0.2689, 0.6623], ["O", "1a", 0.6871, 0.2479, 0.1703], ["O", "1a", 0.9304, 0.5189, 0.6602]], "relaxed_in": "r²SCAN+U (U = 1.7 eV on Mn and 1 eV on V)", "starting_structure": "a calculated one from the Alexandria database"}, "values": {"magnetic_order": "ferromagnetic", "kind_of_order_is_decided_in_this_method": true, "net_moment_μB_per_formula_unit": 4.0, "magnetisation_T": 0.47, "site_moments_μB": {"Mn": 3.21, "V": 0.2}, "list_of_orders": [{"order": "parallel spins", "energy_meV_per_magnetic_atom": 0}, {"order": "spins opposed in none of the Mn–Mn pairs at 4.98 Å, all at 5.05 Å and none at 5.45 Å", "energy_meV_per_magnetic_atom": 3.3}, {"order": "spins opposed in half of the Mn–Mn pairs at 4.98 Å, half at 5.05 Å and half at 5.45 Å", "energy_meV_per_magnetic_atom": 4.4}, {"order": "spins opposed in all of the Mn–Mn pairs at 4.98 Å, all at 5.05 Å and all at 5.45 Å", "energy_meV_per_magnetic_atom": 5.5}]}, "ground_state": {"method": "r²SCAN+U", "program": "dft", "energy_above_hull_meV_per_atom": 96}, "notes_on_the_results": {"notes": ["By their coarse meshes of k-points, the list's energies can be several meV off.", "The pairs that O bridges at over 140° are Mn–O–V at 3.63 Å (140 to 141°) and 3.72 Å (140°).", "This is the lowest state found from nine collinear starts. The list's distances and energies, per Mn, are from rougher runs with fewer k-points, on the structure relaxed from parallel spins. With the two compared states relaxed and with the full k-points, the best other state lies 3.1 meV per Mn higher. The list leaves out further states, from +6.4 up.", "The electrons with a U may settle in several states, and this is the lowest that a search found in this cell."]}}